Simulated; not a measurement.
{"material": "amorphous Ga₀.₉Ta₀.₁O₁.₆ on monolayer MoSe₂", "family": "amorphous insulators on monolayer channels", "design": {"channel": "MoSe2", "host": "Ga", "guest": "Ta", "share": 0.1, "nitrogen": 0}, "what": "one periodic stack of amorphous Ga₀.₉Ta₀.₁O₁.₆ and monolayer MoSe₂, with two interfaces", "formula": "Ga49Mo12Ta5H8O90Se24", "method": "A stack is periodic, with one perfect trigonal prismatic sheet of 12 formula units between the two faces of a film of the insulator. The film was melted and quenched alone by the learned potential PET-MAD, with every mass set to 25 u, and four hydrogens on each face, which extra anions balance (two H₂O in an oxide). Restraints kept it within 21 Å, the anions apart, and each hydrogen on an anion near its face. That potential, with D3's dispersion, laid the sheet on the film and set the stack's height. Then r²SCAN+rVV10 relaxed its atoms for up to about eight steps at Γ, and r²SCAN at one other k-point lined up the sheet and the film's middle by the potentials at their atoms. The insulator's edges are medians over 6 cells of the glass alone, which PET-MAD quenched and r²SCAN relaxed. They are from PBE0 with 1/ε∞ of exact exchange, in one snapshot of PET-MAD's zero-point and 300 K vibrations. The sheet is cut from the 2H crystal, as r²SCAN+rVV10 relaxes that. Its edges are the free sheet's in HSE06, each moved as spin–orbit coupling moves r²SCAN's. The code is our DFT code, but for the crystal, the spin–orbit shifts and the glass's ε∞, which are VASP's.", "check_against_measurements": {"summary": "This method failed its check, against 20 barriers for holes by photoemission on MoS₂ and WS₂ of one or more layers. A change of insulator was 1.31 eV off (root mean square), where 0.5 was allowed and predicting no change gives 1.28. The values were 1.0 eV off, and the worst, one each of TiO₂ and ZnO, 2.5 eV. Three changes of channel on silica were 0.95 eV off, against 0.57. Six conduction edges by internal photoemission were from 0.4 eV too low to 1.4 eV too high. These figures are from before hydrogen was tethered to the anions in the melt. The channel's gap, which the barrier for electrons subtracts, is unchecked, as are the density, the permittivity and the bonds.", "properties": {}}, "caveats": ["The barriers rest on the dipoles of the film's faces, which the potential and the assumed amount of hydrogen set, and the standard errors leave that out. The potential feels no long-range field, and nothing keeps a film unpolarised. So a stack's barriers are for the film's middle, between faces whose own can differ by 2 eV. An insulator that is grown on a sheet may meet it quite differently, and its screening of the sheet's gap isn't included.", "A stack has a gap if r²SCAN gives it over 0.3 eV at its one k-point. The others are averaged in, and the mean is unsound if they are the majority.", "By our own rule, a cell is partly crystallised if its cations' strongest Bragg peak is over half a perfect crystal's. Glassy ones have 0.15 to 0.4 of it, and some lie between.", "The hybrid's gaps of these glasses can miss those of real films by about 2 eV either way. Silica's is 9.9 eV against a measured 8.9 (Afanas'ev and Stesmans, 2000).", "The quick quench leaves defects in some films, such as molecules of water, or silicon with under four anions."], "this_stack": {"electron_barrier_ev": 0.412, "hole_barrier_ev": 2.79, "r2scan_gap_at_one_k_point_ev": 1.909}, "mean_of_all_stacks": {"electron_barrier_ev": 0.039, "hole_barrier_ev": 3.161, "percent_with_a_gap": 100.0}, "partly_crystallised": false, "strongest_bragg_peak_of_the_cations": 0.191, "closest_pair_across_without_hydrogen": {"atoms": "Se–O", "angstrom": 2.97}, "hydrogens_on_no_anion": 0, "oxygens_with_two_or_more_hydrogens": 0, "quench_ps": 15.0, "structure_from_learned_potential": {"lattice_angstrom": [[11.46, 0.0, 0.0], [-5.73, 9.924, 0.0], [0.0, 0.0, 26.402]], "sites_fractional": [["Mo", 0.1575, 0.6431, 0.0604], ["Se", 0.8256, 0.3105, 0.9974], ["Se", 0.8243, 0.3106, 0.1225], ["Mo", 0.3243, 0.9782, 0.0597], ["Se", 0.9922, 0.6451, 0.998], ["Se", 0.9908, 0.6435, 0.1224], ["Mo", 0.1579, 0.1443, 0.0608], ["Se", 0.8252, 0.8126, 0.9984], ["Se", 0.8251, 0.8119, 0.1235], ["Mo", 0.3252, 0.4789, 0.0606], ["Se", 0.9915, 0.144, 0.9981], ["Se", 0.9921, 0.1451, 0.1237], ["Mo", 0.4933, 0.8125, 0.0602], ["Se", 0.1582, 0.4773, 0.9977], ["Se", 0.1581, 0.478, 0.1235], ["Mo", 0.4919, 0.3113, 0.0601], ["Se", 0.1569, 0.9778, 0.9975], ["Se", 0.1587, 0.9777, 0.1232], ["Mo", 0.6587, 0.6453, 0.0607], ["Se", 0.3246, 0.3114, 0.998], ["Se", 0.3258, 0.3125, 0.1228], ["Mo", 0.8249, 0.9788, 0.0611], ["Se", 0.4927, 0.6452, 0.9976], ["Se", 0.492, 0.6459, 0.1231], ["Mo", 0.6582, 0.1439, 0.06], ["Se", 0.3248, 0.8108, 0.9975], ["Se", 0.3247, 0.8107, 0.1217], ["Mo", 0.825, 0.4772, 0.0598], ["Se", 0.4917, 0.1449, 0.9971], ["Se", 0.4908, 0.1436, 0.122], ["Mo", 0.9916, 0.8117, 0.0606], ["Se", 0.6587, 0.4791, 0.9972], ["Se", 0.6587, 0.4771, 0.1225], ["Mo", 0.9919, 0.3107, 0.0606], ["Se", 0.6597, 0.9782, 0.9975], ["Se", 0.6577, 0.9789, 0.1234], ["O", 0.886, 0.6918, 0.5123], ["O", 0.3773, 0.8655, 0.576], ["O", 0.6998, 0.8132, 0.2639], ["Ga", 0.9623, 0.8841, 0.4893], ["Ga", 0.1859, 0.0071, 0.2809], ["O", 0.0448, 0.5216, 0.6699], ["Ga", 0.3197, 0.2329, 0.5837], ["O", 0.7815, 0.8553, 0.726], ["O", 0.5518, 0.5866, 0.4976], ["O", 0.0624, 0.4181, 0.7639], ["Ga", 0.217, 0.7553, 0.2818], ["O", 0.1321, 0.4953, 0.5913], ["O", 0.0669, 0.341, 0.4471], ["Ga", 0.0238, 0.1782, 0.4785], ["O", 0.1496, 0.676, 0.4944], ["Ga", 0.9948, 0.6555, 0.4611], ["O", 0.8633, 0.0842, 0.5189], ["Ga", 0.2631, 0.0813, 0.4763], ["O", 0.9236, 0.1149, 0.7946], ["O", 0.9013, 0.3211, 0.3471], ["O", 0.0546, 0.7012, 0.5879], ["Ga", 0.1745, 0.5406, 0.4581], ["Ga", 0.4633, 0.3215, 0.2533], ["Ga", 0.2252, 0.4266, 0.5579], ["Ga", 0.5179, 0.589, 0.6078], ["O", 0.6586, 0.5587, 0.3142], ["Ga", 0.4682, 0.6898, 0.479], ["O", 0.6381, 0.309, 0.6841], ["Ga", 0.4878, 0.0744, 0.2639], ["O", 0.155, 0.1184, 0.6161], ["Ga", 0.7201, 0.3142, 0.4978], ["Ga", 0.4515, 0.0487, 0.5615], ["O", 0.0702, 0.8417, 0.4378], ["Ga", 0.4591, 0.8379, 0.6326], ["O", 0.0656, 0.721, 0.7376], ["Ga", 0.8214, 0.2081, 0.2896], ["O", 0.8839, 0.4368, 0.5287], ["O", 0.8013, 0.8249, 0.4559], ["Ga", 0.7251, 0.6281, 0.468], ["Ga", 0.6997, 0.4899, 0.6706], ["O", 0.4004, 0.556, 0.3302], ["O", 0.5659, 0.2452, 0.238], ["O", 0.8394, 0.6008, 0.4209], ["O", 0.6978, 0.7153, 0.5973], ["Ga", 0.2321, 0.5793, 0.6534], ["O", 0.0191, 0.9358, 0.2477], ["O", 0.5675, 0.0402, 0.633], ["O", 0.9013, 0.5744, 0.323], ["O", 0.0809, 0.2047, 0.7038], ["O", 0.6114, 0.8805, 0.7827], ["O", 0.8259, 0.3569, 0.2507], ["O", 0.5243, 0.0915, 0.7287], ["Ga", 0.2427, 0.488, 0.7694], ["Ga", 0.8863, 0.9422, 0.2813], ["O", 0.6137, 0.1388, 0.528], ["Ga", 0.4146, 0.4299, 0.7155], ["O", 0.9618, 0.9157, 0.5584], ["O", 0.6413, 0.1468, 0.8121], ["O", 0.6357, 0.6188, 0.4016], ["Ta", 0.6701, 0.2711, 0.7582], ["O", 0.1357, 0.8386, 0.3174], ["O", 0.2987, 0.5402, 0.5043], ["O", 0.3982, 0.3854, 0.4188], ["Ga", 0.5889, 0.7529, 0.7313], ["O", 0.7555, 0.2094, 0.4512], ["O", 0.5345, 0.5876, 0.7593], ["O", 0.6412, 0.4173, 0.4845], ["O", 0.3677, 0.063, 0.3105], ["O", 0.9753, 0.7883, 0.906], ["O", 0.3129, 0.6369, 0.8094], ["Ga", 0.9024, 0.2529, 0.4106], ["O", 0.8399, 0.4246, 0.7652], ["O", 0.1038, 0.2456, 0.5452], ["O", 0.7978, 0.1899, 0.7157], ["O", 0.5658, 0.8697, 0.4883], ["O", 0.329, 0.9194, 0.2353], ["Ga", 0.9335, 0.7875, 0.7263], ["O", 0.5146, 0.4854, 0.2256], ["O", 0.8206, 0.5413, 0.6182], ["O", 0.41, 0.8018, 0.3049], ["O", 0.3528, 0.2511, 0.6981], ["O", 0.8958, 0.1028, 0.2874], ["Ga", 0.3443, 0.6695, 0.3544], ["O", 0.2768, 0.9768, 0.5267], ["Ga", 0.9029, 0.7359, 0.5892], ["O", 0.2996, 0.3636, 0.7797], ["O", 0.2867, 0.0027, 0.68], ["O", 0.348, 0.244, 0.5143], ["O", 0.5936, 0.8244, 0.6694], ["O", 0.8421, 0.0365, 0.6282], ["Ga", 0.6943, 0.0456, 0.4952], ["Ga", 0.24, 0.8483, 0.7161], ["Ga", 0.4711, 0.3982, 0.4823], ["O", 0.8885, 0.844, 0.3508], ["Ga", 0.4733, 0.1358, 0.6681], ["Ga", 0.7945, 0.9121, 0.399], ["O", 0.7817, 0.6047, 0.7268], ["O", 0.0919, 0.6481, 0.2337], ["O", 0.0789, 0.9667, 0.7314], ["Ga", 0.074, 0.8962, 0.3725], ["Ga", 0.659, 0.6318, 0.2516], ["Ga", 0.9648, 0.2364, 0.7415], ["O", 0.1728, 0.6075, 0.3286], ["Ga", 0.9198, 0.5564, 0.2538], ["O", 0.028, 0.5331, 0.4217], ["O", 0.8301, 0.6515, 0.2296], ["O", 0.3664, 0.4141, 0.5882], ["O", 0.4414, 0.1786, 0.6022], ["O", 0.7053, 0.5851, 0.8497], ["O", 0.3767, 0.1174, 0.4245], ["O", 0.9034, 0.0924, 0.4148], ["Ga", 0.999, 0.5336, 0.7348], ["O", 0.2828, 0.1757, 0.2408], ["Ta", 0.4933, 0.4873, 0.3622], ["Ga", 0.6696, 0.5452, 0.7845], ["O", 0.3421, 0.8693, 0.779], ["O", 0.442, 0.3195, 0.3257], ["Ga", 0.2057, 0.7938, 0.5481], ["O", 0.0928, 0.0628, 0.4706], ["Ga", 0.5994, 0.8852, 0.302], ["O", 0.8461, 0.2994, 0.6156], ["Ga", 0.8381, 0.751, 0.864], ["Ga", 0.0016, 0.5124, 0.3544], ["O", 0.1609, 0.0716, 0.3475], ["Ga", 0.9728, 0.079, 0.577], ["O", 0.5472, 0.5057, 0.664], ["O", 0.7803, 0.881, 0.865], ["Ga", 0.347, 0.1572, 0.363], ["Ga", 0.7718, 0.8536, 0.648], ["O", 0.3019, 0.5074, 0.7019], ["O", 0.5755, 0.3596, 0.7776], ["O", 0.3442, 0.6552, 0.4227], ["O", 0.3982, 0.6525, 0.6105], ["Ta", 0.1716, 0.1109, 0.6887], ["O", 0.6386, 0.0604, 0.2802], ["Ta", 0.8104, 0.9331, 0.7977], ["Ta", 0.9467, 0.4776, 0.5968], ["Ga", 0.8024, 0.6449, 0.3587], ["O", 0.9149, 0.8159, 0.6545], ["Ga", 0.7538, 0.1358, 0.6485], ["O", 0.8986, 0.8237, 0.7974], ["O", 0.3108, 0.7599, 0.6784], ["O", 0.6443, 0.8777, 0.3663], ["Ga", 0.5287, 0.9865, 0.7809], ["H", 0.904, 0.7466, 0.2289], ["H", 0.3252, 0.8899, 0.2005], ["H", 0.7263, 0.32, 0.2428], ["H", 0.2223, 0.192, 0.2206], ["H", 0.3199, 0.7786, 0.7919], ["H", 0.0233, 0.7457, 0.8932], ["H", 0.3522, 0.3705, 0.8091], ["H", 0.401, 0.6584, 0.8213]]}, "structure_after_r2scan": {"lattice_angstrom": [[11.46, 0.0, 0.0], [-5.73, 9.924, 0.0], [0.0, 0.0, 26.402]], "sites_fractional": [["Mo", 0.1216, 0.5985, 0.0612], ["Se", 0.7896, 0.2659, 0.9976], ["Se", 0.7885, 0.2654, 0.1235], ["Mo", 0.2889, 0.9335, 0.0611], ["Se", 0.9561, 0.6003, 0.9982], ["Se", 0.9546, 0.5976, 0.1237], ["Mo", 0.1223, 0.0993, 0.0618], ["Se", 0.7898, 0.7667, 0.9985], ["Se", 0.7881, 0.7669, 0.1239], ["Mo", 0.2893, 0.4347, 0.061], ["Se", 0.9564, 0.0993, 0.9982], ["Se", 0.9553, 0.0997, 0.1245], ["Mo", 0.4569, 0.767, 0.0605], ["Se", 0.1223, 0.433, 0.998], ["Se", 0.122, 0.4328, 0.1243], ["Mo", 0.4568, 0.2672, 0.061], ["Se", 0.1225, 0.9338, 0.9988], ["Se", 0.1231, 0.9329, 0.1248], ["Mo", 0.6222, 0.5993, 0.0609], ["Se", 0.2887, 0.2665, 0.9985], ["Se", 0.2902, 0.2686, 0.1235], ["Mo", 0.7889, 0.9337, 0.0611], ["Se", 0.4562, 0.5999, 0.9976], ["Se", 0.4566, 0.6013, 0.1238], ["Mo", 0.6223, 0.0993, 0.0605], ["Se", 0.2884, 0.7663, 0.9981], ["Se", 0.2894, 0.7653, 0.1231], ["Mo", 0.7887, 0.4323, 0.0605], ["Se", 0.4553, 0.0998, 0.9978], ["Se", 0.4565, 0.1001, 0.1235], ["Mo", 0.9563, 0.7667, 0.0616], ["Se", 0.6224, 0.4332, 0.9976], ["Se", 0.6239, 0.4334, 0.1236], ["Mo", 0.9562, 0.2662, 0.061], ["Se", 0.6232, 0.9333, 0.9975], ["Se", 0.622, 0.9334, 0.1239], ["O", 0.8948, 0.7034, 0.5127], ["O", 0.3873, 0.8771, 0.5758], ["O", 0.7063, 0.8221, 0.2645], ["Ga", 0.9718, 0.8947, 0.4892], ["Ga", 0.1907, 0.0173, 0.2814], ["O", 0.0527, 0.533, 0.6692], ["Ga", 0.3294, 0.2441, 0.5834], ["O", 0.7909, 0.8685, 0.7254], ["O", 0.5612, 0.5986, 0.4988], ["O", 0.0708, 0.4291, 0.7628], ["Ga", 0.2249, 0.7651, 0.2811], ["O", 0.1409, 0.5056, 0.5909], ["O", 0.0766, 0.3522, 0.447], ["Ga", 0.0327, 0.1888, 0.4782], ["O", 0.1584, 0.6862, 0.4947], ["Ga", 0.0028, 0.6644, 0.4615], ["O", 0.8723, 0.0951, 0.5187], ["Ga", 0.2731, 0.0934, 0.4759], ["O", 0.9327, 0.1279, 0.794], ["O", 0.9106, 0.3314, 0.3466], ["O", 0.0648, 0.7141, 0.5876], ["Ga", 0.1838, 0.5521, 0.4577], ["Ga", 0.4702, 0.3299, 0.2533], ["Ga", 0.2343, 0.4372, 0.5575], ["Ga", 0.527, 0.6003, 0.6075], ["O", 0.6665, 0.57, 0.3148], ["Ga", 0.4772, 0.7006, 0.4787], ["O", 0.6476, 0.3208, 0.6837], ["Ga", 0.4937, 0.0819, 0.2618], ["O", 0.1655, 0.1291, 0.6156], ["Ga", 0.7301, 0.3254, 0.4974], ["Ga", 0.4619, 0.0604, 0.5613], ["O", 0.0794, 0.8511, 0.4381], ["Ga", 0.4674, 0.8489, 0.6327], ["O", 0.0745, 0.732, 0.7365], ["Ga", 0.8274, 0.2179, 0.2892], ["O", 0.8943, 0.4503, 0.5275], ["O", 0.8109, 0.8359, 0.4559], ["Ga", 0.7339, 0.6391, 0.4684], ["Ga", 0.709, 0.5019, 0.67], ["O", 0.4072, 0.5645, 0.3309], ["O", 0.571, 0.2528, 0.2362], ["O", 0.8478, 0.6099, 0.4215], ["O", 0.7073, 0.7274, 0.5984], ["Ga", 0.2405, 0.5905, 0.6532], ["O", 0.0252, 0.9451, 0.2484], ["O", 0.5772, 0.0525, 0.6325], ["O", 0.9072, 0.5824, 0.3231], ["O", 0.0886, 0.2136, 0.7026], ["O", 0.6208, 0.8934, 0.7826], ["O", 0.8315, 0.3653, 0.2502], ["O", 0.5345, 0.1036, 0.7283], ["Ga", 0.2511, 0.5, 0.7696], ["Ga", 0.8918, 0.9503, 0.2815], ["O", 0.6236, 0.15, 0.5276], ["Ga", 0.4232, 0.4422, 0.7153], ["O", 0.9708, 0.9273, 0.5583], ["O", 0.6496, 0.16, 0.8116], ["O", 0.6438, 0.6266, 0.4024], ["Ta", 0.6791, 0.2842, 0.7578], ["O", 0.1432, 0.8477, 0.3172], ["O", 0.3078, 0.5523, 0.5043], ["O", 0.4069, 0.3993, 0.42], ["Ga", 0.5983, 0.7662, 0.7311], ["O", 0.7666, 0.2215, 0.4509], ["O", 0.5445, 0.6006, 0.7581], ["O", 0.6503, 0.4283, 0.4852], ["O", 0.3743, 0.0711, 0.3089], ["O", 0.9879, 0.7932, 0.9033], ["O", 0.3184, 0.6493, 0.8089], ["Ga", 0.913, 0.264, 0.4098], ["O", 0.8488, 0.437, 0.7652], ["O", 0.1128, 0.2569, 0.545], ["O", 0.8081, 0.2036, 0.7147], ["O", 0.5764, 0.8807, 0.4881], ["O", 0.3388, 0.9234, 0.2341], ["Ga", 0.9438, 0.7999, 0.7265], ["O", 0.5195, 0.4943, 0.227], ["O", 0.8303, 0.5536, 0.6177], ["O", 0.4198, 0.8121, 0.305], ["O", 0.3613, 0.2631, 0.6978], ["O", 0.898, 0.1088, 0.2899], ["Ga", 0.3535, 0.6806, 0.3542], ["O", 0.2877, 0.9887, 0.526], ["Ga", 0.9135, 0.7487, 0.5895], ["O", 0.3083, 0.3761, 0.7798], ["O", 0.2976, 0.0144, 0.6785], ["O", 0.3571, 0.2552, 0.5141], ["O", 0.6028, 0.8379, 0.6694], ["O", 0.8513, 0.0491, 0.6277], ["Ga", 0.704, 0.057, 0.4944], ["Ga", 0.248, 0.8608, 0.7155], ["Ga", 0.4809, 0.4105, 0.4829], ["O", 0.8965, 0.8531, 0.3514], ["Ga", 0.4839, 0.1473, 0.6673], ["Ga", 0.8037, 0.9223, 0.3988], ["O", 0.7913, 0.6165, 0.7258], ["O", 0.0974, 0.6576, 0.2339], ["O", 0.093, 0.9776, 0.7314], ["Ga", 0.0815, 0.9039, 0.3726], ["Ga", 0.6648, 0.6412, 0.252], ["Ga", 0.9745, 0.2479, 0.7404], ["O", 0.182, 0.6189, 0.3285], ["Ga", 0.9253, 0.5655, 0.2535], ["O", 0.0382, 0.5451, 0.421], ["O", 0.8349, 0.6591, 0.2301], ["O", 0.3758, 0.4255, 0.5876], ["O", 0.4524, 0.1912, 0.6015], ["O", 0.7141, 0.5988, 0.8485], ["O", 0.3882, 0.131, 0.4245], ["O", 0.9123, 0.1027, 0.4151], ["Ga", 0.0068, 0.5448, 0.7342], ["O", 0.2879, 0.187, 0.243], ["Ta", 0.5004, 0.4959, 0.3624], ["Ga", 0.6792, 0.558, 0.7836], ["O", 0.3508, 0.8832, 0.7783], ["O", 0.4537, 0.3285, 0.3265], ["Ga", 0.2161, 0.8061, 0.5477], ["O", 0.1025, 0.0738, 0.4706], ["Ga", 0.6085, 0.8973, 0.3022], ["O", 0.8536, 0.3116, 0.6141], ["Ga", 0.8508, 0.7632, 0.863], ["Ga", 0.0104, 0.5228, 0.3536], ["O", 0.17, 0.08, 0.3487], ["Ga", 0.9815, 0.0906, 0.5764], ["O", 0.5551, 0.515, 0.6633], ["O", 0.7949, 0.895, 0.8646], ["Ga", 0.3569, 0.1645, 0.3623], ["Ga", 0.782, 0.8669, 0.6483], ["O", 0.3092, 0.518, 0.702], ["O", 0.5837, 0.3722, 0.7765], ["O", 0.3537, 0.6673, 0.4226], ["O", 0.4073, 0.6636, 0.611], ["Ta", 0.1818, 0.1218, 0.6882], ["O", 0.645, 0.0712, 0.2807], ["Ta", 0.8194, 0.9462, 0.7975], ["Ta", 0.9564, 0.49, 0.5958], ["Ga", 0.8096, 0.654, 0.3594], ["O", 0.9267, 0.8304, 0.6545], ["Ga", 0.7636, 0.1488, 0.6477], ["O", 0.9063, 0.8344, 0.796], ["O", 0.3187, 0.7712, 0.6781], ["O", 0.6528, 0.8871, 0.3665], ["Ga", 0.537, 0.9989, 0.7808], ["H", 0.9085, 0.7538, 0.2271], ["H", 0.3335, 0.8919, 0.1996], ["H", 0.7325, 0.3278, 0.2412], ["H", 0.2345, 0.2005, 0.2179], ["H", 0.3239, 0.7933, 0.793], ["H", 0.9982, 0.7148, 0.9041], ["H", 0.3589, 0.3807, 0.8096], ["H", 0.4028, 0.6698, 0.8244]]}, "definitions": "The barrier for holes is the channel's valence edge less the insulator's, and that for electrons is the insulator's conduction edge less the channel's. By our own rule, the glass's valence edge passes over one filled level for every 20 anions, which in oxides usually puts it 0.2 to 0.7 eV under the highest, and with nitrogen can put it further. Its conduction edge passes over up to as many empty levels that are spread over fewer than ten atoms.", "run_times": ["r²SCAN and HSE06 on the channel in our DFT code, 2 runs (3 to 12 atoms): 10 to 58 s each on 16 vCPUs (AMD EPYC).", "melt, quench and vibrations of the glass with PET-MAD, 6 runs (120 atoms): 2,611 to 5,065 s each on 4 vCPUs (AMD EPYC).", "r²SCAN relaxation of the glass in our DFT code, 6 runs (120 atoms): 136 to 478 s each on 16 vCPUs (AMD EPYC, Intel Xeon).", "levels of the glass in our DFT code, once with HSE06 and twice with dielectric-dependent PBE0, 6 runs (120 atoms): 366 to 683 s each on 16 vCPUs (AMD EPYC).", "melt and quench of the film with PET-MAD, 16 runs (152 atoms): 1,790 to 2,991 s each on 4 vCPUs (AMD EPYC).", "relaxation of the sheet on the film with PET-MAD and D3, 16 runs (188 atoms): 511 to 848 s each on 4 vCPUs (AMD EPYC).", "r²SCAN+rVV10 relaxation of the stack in our DFT code, 16 runs (188 atoms): 92 to 250 s each on 16 vCPUs (AMD EPYC, Intel Xeon)."]}